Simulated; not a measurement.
{"formula": "Ba2CrNbO6", "space_group": "P6_3/mmc", "property": "lattice thermal conductivity", "of": {"temperature_K": 300}, "method": {"name": "the phonons' Boltzmann equation with three-phonon, four-phonon and isotope scattering but none by spins, and wave-like tunnelling between branches, on forces from r²SCAN+U", "program": "The DFT code, phono3py 4.13 and FourPhonon 1.3, with our own scripts for the force constants", "known_error": "In our test of r²SCAN near 300 K on 44 crystals that are bonded in three dimensions, it lay typically 13% above single crystals' measured values and 50% above polycrystals', and one in ten was off by a factor of 2. None of those was a metal or a magnet, or held hydrogen."}, "notes": ["The crystal is taken as perfectly ordered, and any mixing of its elements on one kind of site, as in a solid solution, would usually lower the conductivity, and greatly if their masses differ widely.", "The conductivity is a mean over directions, for the perfect lattice as it is at 0 K, whether or not that survives to this temperature.", "The force constants were fitted to the forces in 18 randomly displaced supercells, with Born charges found by perturbation theory with PBEsol+U, on the crystal as relaxed in that, with a U of 2.8 eV on Cr.", "The strongest bonds set the cubic forces' share, which says little of a loosely held atom.", "The carriers' medians are weighted by the heat that each mode carries, and that of the free path needn't be the product of the other two. These medians follow whichever modes still carry the heat, so more scattering can raise them.", "Branches are counted from the lowest at each wavevector.", "The phonons' mesh has 147 wavevectors, and a listed mode's share of the heat is that of all its equivalent wavevectors together. The modes nearest Γ also stand for the longer waves that the mesh misses, so their shares, and those of the lowest frequencies, depend on the mesh.", "Tunnelling between branches is in the conductivity, and is left out of the shares of the heat and of the medians.", "The grains' walls are taken to scatter every phonon. The values by axis within one grain have the bulk crystal's tunnelling.", "An element's sites are numbered in the order in which the structure lists them.", "The heat capacity and the diffusivity too are the vibrations' alone.", "Wavevectors q are in the reciprocal axes of the conventional cell.", "The remaining notes are on the crystal's structure and ground state.", "In our tests on oxides, the gap in r²SCAN with a U missed measured ones by 0.5 eV on average, and was about as often too wide as too narrow.", "r²SCAN+U can choose the wrong magnetic order, or give one to a crystal that really has none."], "structure": {"cell": {"a": 5.749, "c": 18.842}, "sites": [["Ba", "2a", 0, 0, 0], ["Ba", "2c", "1/3", "2/3", 0.25], ["Ba", "4f", "1/3", "2/3", 0.6409], ["Cr", "4e", 0, 0, 0.183], ["Nb", "4f", "1/3", "2/3", 0.0644], ["O", "6g", 0.5, 0, 0], ["O", "6h", 0.8496, 0.6992, 0.25], ["O", "12k", 0.1696, 0.3392, 0.1212]], "relaxed_in": "r²SCAN+U (U = 1 eV on Cr)", "starting_structure": "a calculated one from the Materials Project"}, "values": {"conductivity_W_per_m_K": 5.1, "conductivity_by_axis_W_per_m_K": {"a": 5.3, "b": 5.3, "c": 4.9}, "isotopically_pure_conductivity_W_per_m_K": 5.2, "conductivity_in_100_nm_grains_W_per_m_K": 3.3, "conductivity_by_axis_within_one_100_nm_grain_W_per_m_K": {"a": 3.4, "b": 3.4, "c": 3.0}, "frequency_below_which_heat_is_carried_in_100_nm_grains_cm-1": {"50%": 68, "90%": 298}, "percent_of_heat_by_the_lowest_three_branches_in_100_nm_grains": 40, "lattice_thermal_diffusivity_mm2_per_s": 2.1, "isochoric_heat_capacity_MJ_per_m3_K": 2.46, "heat_carriers": {"median_free_path_nm": 78, "median_speed_km_per_s": 3.2, "median_lifetime_ps": 16, "percent_of_heat_capacity_that_carries_half_the_heat": 0.44}, "frequency_below_which_heat_is_carried_cm-1": {"50%": 60, "90%": 217}, "percent_of_heat_by_frequency_cm-1": {"0 to 50": 34, "50 to 100": 43, "100 to 150": 5, "150 to 200": 7, "200 to 250": 3, "250 to 300": 2, "300 to 350": 2, "over 350": 4}, "percent_of_heat_by_branch": {"1": 17, "2": 19, "3": 20, "4": 4, "5": 11, "6": 2, "7 to 120": 28}, "modes_that_carry_the_most_heat": [{"branch": 3, "at": "q = (1/7, 0, 0)", "equivalent_wavevectors": 6, "frequency_cm-1": 60, "speed_km_per_s": 5.6, "lifetime_ps": 24, "percent_of_heat": 10.6}, {"branch": 5, "at": "q = (1/7, 0, 1/3)", "equivalent_wavevectors": 12, "frequency_cm-1": 68, "speed_km_per_s": 5.1, "lifetime_ps": 16, "percent_of_heat": 9.4}, {"branch": 2, "at": "q = (1/7, 0, 1/3)", "equivalent_wavevectors": 12, "frequency_cm-1": 41, "speed_km_per_s": 3.2, "lifetime_ps": 29, "percent_of_heat": 6.9}, {"branch": 1, "at": "q = (1/7, 0, 1/3)", "equivalent_wavevectors": 12, "frequency_cm-1": 41, "speed_km_per_s": 3.3, "lifetime_ps": 24, "percent_of_heat": 6.1}, {"branch": 3, "at": "q = (0, 0, 1/3)", "equivalent_wavevectors": 2, "frequency_cm-1": 39, "speed_km_per_s": 6.4, "lifetime_ps": 50, "percent_of_heat": 5.9}, {"branch": 2, "at": "q = (1/7, 0, 0)", "equivalent_wavevectors": 6, "frequency_cm-1": 35, "speed_km_per_s": 3.4, "lifetime_ps": 34, "percent_of_heat": 5.7}, {"branch": 1, "at": "q = (1/7, 0, 0)", "equivalent_wavevectors": 6, "frequency_cm-1": 34, "speed_km_per_s": 3.4, "lifetime_ps": 30, "percent_of_heat": 4.8}, {"branch": 4, "at": "q = (1/7, 0, 1/3)", "equivalent_wavevectors": 12, "frequency_cm-1": 53, "speed_km_per_s": 2.8, "lifetime_ps": 18, "percent_of_heat": 2.0}], "heat_capacity_weighted_anharmonic_linewidth_percent_of_frequency": 1.6, "cubic_forces_at_classical_thermal_displacements_percent_of_harmonic": 14, "four_phonon_percent_of_heat_carrying_phonons_scattering": 4, "tunnelling_percent_of_conductivity": 10}, "ground_state": {"method": "r²SCAN+U", "program": "dft", "energy_above_hull_meV_per_atom": 0, "magnetic_order": "antiferromagnetic"}, "notes_on_the_results": {"notes": ["The forces are those of the antiferromagnetic state that was calculated, at 0 K. Its spins then have less symmetry than the crystal, so the fit averages the force constants over their domains, and misses the harmonic forces by 0.6%. Heat that the spins carry is left out, and so is their scattering of phonons. That scattering would lower the lattice's part, above all where the spins are disordered. In our test at 300 K, MnF₂, MnO and MnTe, and NiO and Fe₂O₃ with a U, came out at 0.7 to 1.4 times their measured conductivities, but Cr₂O₃ at 3.4 times.", "The conductivity would be 4% higher without four-phonon scattering, and unchanged in the relaxation-time approximation.", "Our own correction for the longest sound waves, which phono3py's mesh samples poorly, gives 18% of the conductivity.", "Tunnelling isn't calculated again for the mean values without four-phonon scattering, with one isotope of each element and in grains, but is held at 0.52 W/(m K).", "By the fitted force constants, the lowest optical mode at Γ is 55 cm⁻¹, moving the atoms mostly perpendicular to c, with 54% of its kinetic energy on Ba (30% on Ba1 and 25% on Ba3), 25% on Nb and 16% on O (12% on O3); and the lowest mode of the waves that double the cell, at A, is 32 cm⁻¹, moving the atoms mostly perpendicular to c, with 56% of its kinetic energy on Ba (28% on Ba3 and 15% on Ba1), 18% on Nb and 17% on O. Under 40 cm⁻¹ the fit can be off by tens of cm⁻¹, and can hide a weak instability.", "A separate calculation of its harmonic spectrum, by frozen waves, found no imaginary mode at its own wavevectors."]}, "run_times": {"this_property": ["Drawing of randomly displaced supercells: 6 s on 4 vCPUs (AMD EPYC).", "r²SCAN+U single point, 22 runs (spin-polarised): from 1.8 min (320 atoms, 1 k-point) to 7.1 min (400 atoms, 2 k-points) on 16 vCPUs (AMD EPYC), summing to 80 min.", "PBEsol+U single point, 2 runs (80 atoms, spin-polarised): 22 s (8 k-points) and 51 s (48 k-points) on 16 vCPUs (AMD EPYC).", "PBEsol+U relaxation (80 atoms, 8 k-points, spin-polarised, 8 steps): 44 s on 16 vCPUs (AMD EPYC).", "PBEsol+U single point with band energies, 3 runs (80 atoms, 48 k-points, spin-polarised): from 2.0 min (bands at 7 k-points) to 2.1 min (bands at 40 k-points) on 16 vCPUs (AMD EPYC), summing to 6.0 min.", "PBEsol+U DFPT permittivity and Born charges with their ground state (80 atoms, 16 k-points, 64-point k-mesh for the field's response in a reduced basis, spin-polarised): 69 min on 32 vCPUs (Intel Xeon).", "phono3py and FourPhonon, phonon Boltzmann transport with three-phonon scattering and randomly sampled four-phonon processes, after a fit of force constants to given forces (40 atoms, 147 three-phonon q-points): 5.4 min on 16 vCPUs (AMD EPYC).", "Together these used 62 vCPU-hours."]}}